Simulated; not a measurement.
{"series": "A metal's adatom takes a ligand from the terrace and desorbs (the metal and its face: Pt on Pt(111); the atoms of that element that it already has: 0; its other ligands, which are O atoms: 0; the atoms of that element on the cell's terrace: 1)", "what_changes": "the element that it takes", "about": "These values are gathered from the members' own records, and the series may have further members that aren't given here. A pair of members is compared in the methods that have both. The methods disagree on it if two put it in opposite orders, each by more than any stated margin, and it's otherwise too close to tell if one is within that margin. Signs are counted likewise. A percentage is null where the mean size is within the margin. Agreement between methods doesn't show that they're right.", "quantities": [{"quantity": "the barrier to the ligand's uptake, from the lowest earlier minimum, in eV", "methods_and_checks": ["Plane-wave PAW DFT on slabs in the DFT code, with no zero-point terms. A learned potential proposed the structures, r²SCAN+rVV10 converged them, and any other method is a single point on those. This sort of step hasn't been checked against measurements. In a related check of 14 measured bonds of H, O, Cl and I atoms to metals, r²SCAN+rVV10 overbound by a mean 12% (28% in the four with a halogen), where RPBE erred by 5%. RPBE has no dispersion term, so can put a state that dispersion binds, as it does a large adsorbed molecule, far too high. The methods' agreement is therefore also counted without it. Each member's path starts from just one arrangement. So a difference of several tenths of an eV, or as much as a barrier itself, may only reflect the side from which the ligand comes, or a missed path."], "members": [{"member": "O", "note": "Its own record lists a doubt. It counts from a form of the surface 0.18 eV below the prepared one. The barrier counts from before a move of 2.7 Å to the path's start, whose own saddle wasn't located. Its path ends 0.72 eV above the lowest adsorbed product found. ", "r²SCAN+rVV10": 0.78, "rev-vdW-DF2": 0.68, "RPBE": 0.68}, {"member": "F", "note": "Its own record lists a doubt. Its saddle is very loose, or another motion's. The barrier's saddle is that of the approach across the terrace, with the new bond's atoms still 3.4 Å apart.", "r²SCAN+rVV10": 0.22, "rev-vdW-DF2": 0.24, "RPBE": 0.35}, {"member": "Cl", "note": "Its own record lists a doubt. The barrier's saddle is that of the approach across the terrace, with the new bond's atoms still 4.0 Å apart.", "r²SCAN+rVV10": 0.22, "rev-vdW-DF2": 0.13, "RPBE": -0.01}, {"member": "Br", "note": "Its own record lists a doubt. The barrier's saddle is that of the approach across the terrace, with the new bond's atoms still 3.9 Å apart.", "r²SCAN+rVV10": 0.29, "rev-vdW-DF2": 0.2, "RPBE": 0.07}], "agreement": {"margin": 0.03, "all methods but RPBE": {"on_each_member's_sign": {"agree": 4, "disagree": 0}, "on_each_pair's_order": {"agree": 4, "disagree": 1, "too_close_to_tell": 1}}, "all methods": {"on_each_member's_sign": {"agree": 3, "disagree": 0, "too_close_to_tell": 1}, "on_each_pair's_order": {"agree": 4, "disagree": 1, "too_close_to_tell": 1}}, "rev-vdW-DF2 against r²SCAN+rVV10": {"on_each_member's_sign": {"agree": 4, "disagree": 0}, "on_each_pair's_order": {"agree": 4, "disagree": 1, "too_close_to_tell": 1}, "mean_difference": -0.065, "mean_absolute_difference_as_percent_of_the_mean_size": 19.9, "mean_absolute_difference_in_changes_between_members_as_percent_of_their_mean_size": 20.6}, "RPBE against r²SCAN+rVV10": {"on_each_member's_sign": {"agree": 3, "disagree": 0, "too_close_to_tell": 1}, "on_each_pair's_order": {"agree": 4, "disagree": 1, "too_close_to_tell": 1}, "mean_difference": -0.105, "mean_absolute_difference_as_percent_of_the_mean_size": 45.0, "mean_absolute_difference_in_changes_between_members_as_percent_of_their_mean_size": 68.6}}}, {"quantity": "the reaction energy of the ligand's uptake, to the lowest adsorbed product found, in eV", "methods_and_checks": ["Plane-wave PAW DFT on slabs in the DFT code, with no zero-point terms. A learned potential proposed the structures, r²SCAN+rVV10 converged them, and any other method is a single point on those. This sort of step hasn't been checked against measurements. In a related check of 14 measured bonds of H, O, Cl and I atoms to metals, r²SCAN+rVV10 overbound by a mean 12% (28% in the four with a halogen), where RPBE erred by 5%. RPBE has no dispersion term, so can put a state that dispersion binds, as it does a large adsorbed molecule, far too high. The methods' agreement is therefore also counted without it."], "members": [{"member": "O", "note": "Its own record lists a doubt. It counts from a form of the surface 0.18 eV below the prepared one.", "r²SCAN+rVV10": 0.04, "rev-vdW-DF2": -0.25, "RPBE": -0.61}, {"member": "F", "note": "Its own record lists a doubt.", "r²SCAN+rVV10": -0.89, "rev-vdW-DF2": -0.97, "RPBE": -1.09}, {"member": "Cl", "note": "Its own record lists a doubt.", "r²SCAN+rVV10": -0.5, "rev-vdW-DF2": -0.68, "RPBE": -1.12}, {"member": "Br", "note": "Its own record lists a doubt.", "r²SCAN+rVV10": -0.32, "rev-vdW-DF2": -0.4, "RPBE": -0.53}], "agreement": {"margin": 0.03, "all methods but RPBE": {"on_each_member's_sign": {"agree": 3, "disagree": 1}, "on_each_pair's_order": {"agree": 6, "disagree": 0}}, "all methods": {"on_each_member's_sign": {"agree": 3, "disagree": 1}, "on_each_pair's_order": {"agree": 4, "disagree": 1, "too_close_to_tell": 1}}, "rev-vdW-DF2 against r²SCAN+rVV10": {"on_each_member's_sign": {"agree": 3, "disagree": 1}, "on_each_pair's_order": {"agree": 6, "disagree": 0}, "mean_difference": -0.158, "mean_absolute_difference_as_percent_of_the_mean_size": 36.0, "mean_absolute_difference_in_changes_between_members_as_percent_of_their_mean_size": 24.6}, "RPBE against r²SCAN+rVV10": {"on_each_member's_sign": {"agree": 3, "disagree": 1}, "on_each_pair's_order": {"agree": 4, "disagree": 1, "too_close_to_tell": 1}, "mean_difference": -0.42, "mean_absolute_difference_as_percent_of_the_mean_size": 96.0, "mean_absolute_difference_in_changes_between_members_as_percent_of_their_mean_size": 59.3}}}, {"quantity": "the desorption energy of the lowest adsorbed product found, in eV", "methods_and_checks": ["Plane-wave PAW DFT on slabs in the DFT code, with no zero-point terms. A learned potential proposed the structures, r²SCAN+rVV10 converged them, and any other method is a single point on those. This sort of step hasn't been checked against measurements. In a related check of 14 measured bonds of H, O, Cl and I atoms to metals, r²SCAN+rVV10 overbound by a mean 12% (28% in the four with a halogen), where RPBE erred by 5%. RPBE has no dispersion term, so can put a state that dispersion binds, as it does a large adsorbed molecule, far too high. The methods' agreement is therefore also counted without it."], "members": [{"member": "O", "note": "Its own record lists a doubt.", "r²SCAN+rVV10": 4.13, "rev-vdW-DF2": 3.98, "RPBE": 3.13}, {"member": "F", "note": "Its own record lists a doubt.", "r²SCAN+rVV10": 4.94, "rev-vdW-DF2": 4.67, "RPBE": 3.81}, {"member": "Cl", "note": "Its own record lists a doubt.", "r²SCAN+rVV10": 4.67, "rev-vdW-DF2": 4.37, "RPBE": 3.48}, {"member": "Br", "note": "Its own record lists a doubt.", "r²SCAN+rVV10": 4.69, "rev-vdW-DF2": 4.27, "RPBE": 3.04}], "agreement": {"margin": 0.03, "all methods but RPBE": {"on_each_member's_sign": {"agree": 4, "disagree": 0}, "on_each_pair's_order": {"agree": 5, "disagree": 0, "too_close_to_tell": 1}}, "all methods": {"on_each_member's_sign": {"agree": 4, "disagree": 0}, "on_each_pair's_order": {"agree": 4, "disagree": 1, "too_close_to_tell": 1}}, "rev-vdW-DF2 against r²SCAN+rVV10": {"on_each_member's_sign": {"agree": 4, "disagree": 0}, "on_each_pair's_order": {"agree": 5, "disagree": 0, "too_close_to_tell": 1}, "mean_difference": -0.285, "mean_absolute_difference_as_percent_of_the_mean_size": 6.2, "mean_absolute_difference_in_changes_between_members_as_percent_of_their_mean_size": 34.3}, "RPBE against r²SCAN+rVV10": {"on_each_member's_sign": {"agree": 4, "disagree": 0}, "on_each_pair's_order": {"agree": 4, "disagree": 1, "too_close_to_tell": 1}, "mean_difference": -1.24, "mean_absolute_difference_as_percent_of_the_mean_size": 27.0, "mean_absolute_difference_in_changes_between_members_as_percent_of_their_mean_size": 82.0}}}, {"quantity": "the reaction energy, to the product in the gas, in eV", "methods_and_checks": ["Plane-wave PAW DFT on slabs in the DFT code, with no zero-point terms. A learned potential proposed the structures, r²SCAN+rVV10 converged them, and any other method is a single point on those. This sort of step hasn't been checked against measurements. In a related check of 14 measured bonds of H, O, Cl and I atoms to metals, r²SCAN+rVV10 overbound by a mean 12% (28% in the four with a halogen), where RPBE erred by 5%. RPBE has no dispersion term, so can put a state that dispersion binds, as it does a large adsorbed molecule, far too high. The methods' agreement is therefore also counted without it."], "members": [{"member": "O", "note": "Its own record lists a doubt. It counts from a form of the surface 0.18 eV below the prepared one.", "r²SCAN+rVV10": 4.17, "rev-vdW-DF2": 3.73, "RPBE": 2.52}, {"member": "F", "note": "Its own record lists a doubt.", "r²SCAN+rVV10": 4.05, "rev-vdW-DF2": 3.7, "RPBE": 2.72}, {"member": "Cl", "note": "Its own record lists a doubt.", "r²SCAN+rVV10": 4.17, "rev-vdW-DF2": 3.69, "RPBE": 2.36}, {"member": "Br", "note": "Its own record lists a doubt.", "r²SCAN+rVV10": 4.37, "rev-vdW-DF2": 3.87, "RPBE": 2.52}], "agreement": {"margin": 0.03, "all methods but RPBE": {"on_each_member's_sign": {"agree": 4, "disagree": 0}, "on_each_pair's_order": {"agree": 3, "disagree": 0, "too_close_to_tell": 3}}, "all methods": {"on_each_member's_sign": {"agree": 4, "disagree": 0}, "on_each_pair's_order": {"agree": 1, "disagree": 3, "too_close_to_tell": 2}}, "rev-vdW-DF2 against r²SCAN+rVV10": {"on_each_member's_sign": {"agree": 4, "disagree": 0}, "on_each_pair's_order": {"agree": 3, "disagree": 0, "too_close_to_tell": 3}, "mean_difference": -0.442, "mean_absolute_difference_as_percent_of_the_mean_size": 10.6, "mean_absolute_difference_in_changes_between_members_as_percent_of_their_mean_size": 51.0}, "RPBE against r²SCAN+rVV10": {"on_each_member's_sign": {"agree": 4, "disagree": 0}, "on_each_pair's_order": {"agree": 1, "disagree": 3, "too_close_to_tell": 2}, "mean_difference": -1.66, "mean_absolute_difference_as_percent_of_the_mean_size": 39.6, "mean_absolute_difference_in_changes_between_members_as_percent_of_their_mean_size": 179.2}}}]}